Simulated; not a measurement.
{"step": "NHNH* → 2 NH*", "face": "Ru(0001)", "about": "Part of a network of reactions for the thermal atomic layer deposition of Ru on itself. The slab was cut from the crystal at rev-vdW-DF2's lattice (a = 2.711, c = 4.276 Å), and is 6.4 Å thick, with its lowest 50% of atoms held. In rev-vdW-DF2's tests of this slab with Cl, CO and an adatom, a finer k-mesh than the energies' moved an energy of adsorption by up to 0.01 eV (0.5%), a wider cell (where the site was the same) by 0.01 eV (0.6%), and more held layers by 0.07 eV (3.3%), where the percentages are of those energies' mean size.", "method": "Plane-wave PAW DFT in our DFT code. rev-vdW-DF2 made the structures and vibrations, from starts that learned potentials proposed, and r²SCAN+rVV10, optB88-vdW and RPBE are single points on those structures. optB88-vdW is close kin to rev-vdW-DF2, so their agreement shows little, and RPBE has no dispersion, so it binds large fragments too weakly. A star marks what is adsorbed. Each fragment is alone in its cell on a clean face, where a film that grows is crowded and rough. Energies are electronic, with no zero-point energy unless they say so. The slab is Ru64, with its lowest 32 atoms held, in a cell of 1.02 nm² by 22.5 Å, with a dipole correction. Its k-mesh is 2×2 shifted for structures and 3×3 shifted for energies, which are extrapolated from a Gaussian smearing of 0.2 eV. Each energy had a search for lower electronic states. rev-vdW-DF2's also tested for a magnet, and the other methods have spin only where it found one. Wavenumbers are with the slab held still, so by the reduced mass the stretch of a bond to one of its atoms is too low, by up to about half where that atom is much the lighter. Reactants and products are each at their lowest found, and apart, from runs that aren't among those timed here. Free molecules and solids were relaxed in rev-vdW-DF2 too, in cells and meshes of their own, and each method has one cutoff for them and the slab. Atoms count as bonded within 1.22 times the sum of their covalent radii plus 0.1 Å, and hollows of different stacking aren't told apart.", "search": "The learned potential PET-MAD began 18 scans and 40 guesses with the bonds half made, and refined the lowest, which it also tried at 24 other places. Another learned potential climbed from 32 copies of the lowest tops. DFT tried 2 of the lowest paths, and a lower one may exist. Moves between sites and conformers are taken to be faster than the step. One calculator jumped between all these structures, which is the likely cause of any warning on its trajectory's energy.", "known_errors": ["Against 15 barriers of small molecules on Ru, Rh, Ir and NiAl, derived from measurements (three are those of functionals that match molecular beams, one of them RPBE), the mean absolute error was 0.41 eV (46% of the mean size) in rev-vdW-DF2, 0.50 (55%) in r²SCAN+rVV10, 0.35 (39%) in optB88-vdW and 0.16 (18%) in RPBE. On average rev-vdW-DF2 put the 7 from the gas 0.56 eV (77%) too low, the 5 splittings on the surface 0.29 eV (31%) too low and the 3 recombinations 0.28 eV (22%) too high. In rev-vdW-DF2, 29 differences between them of over 0.2 eV (0.87 on average) were 58% off, and 86% had the right sign. So rev-vdW-DF2 missed our pass mark (0.2 eV and 25%, with differences under 50% off and 85% right in sign). RPBE met it. Trends between faces are barely tested. No measured case had a halogen, a precursor or a large ligand, or was on Mo or a silicide.", "A random 162 steps were searched again on PET-MAD alone, about three times as hard and from another seed. In rev-vdW-DF2 its top was over 0.1 eV lower (about 14% of a typical barrier) in 24, and that much higher in 11. Only 10 of the lower ones were converged saddles that lead to the products, and those were at most 0.5 eV lower.", "As a test of the program alone, VASP made r²SCAN+rVV10 single points on the same structures for 1099 steps of smaller fragments without spin. Its barriers differed from our DFT code's by a mean 0.004 eV (0.6% of their mean size), and by at most 0.03."], "outcome": "The top is a saddle that was converged on DFT's forces, with a negative curvature along its mode. DFT relaxations from its two sides gave the structures before and after it. Those could stop at 0.05 eV/Å, so either may be a shelf and no true minimum.", "top_above_the_reactants_eV": {"rev-vdW-DF2": 0.68, "r²SCAN+rVV10": 0.75, "optB88-vdW": 0.66, "RPBE": 0.72, "range": "0.09 eV, 13% of their mean size (0.09 eV without RPBE)"}, "top_above_the_free_molecule_eV": {"rev-vdW-DF2": -1.94, "r²SCAN+rVV10": -2.12, "optB88-vdW": -1.84, "RPBE": -0.92, "range": "1.20 eV, 70% of their mean size (0.28 eV without RPBE)", "signs": "agree"}, "reaction_energy_eV": {"rev-vdW-DF2": -2.25, "r²SCAN+rVV10": -2.42, "optB88-vdW": -2.27, "RPBE": -2.13, "range": "0.29 eV, 13% of their mean size (0.17 eV without RPBE)", "signs": "agree"}, "rates": {"about": "By transition-state theory, at kT/h over the highest in free energy of the top and the two sides, with no tunnelling, diffusion or count of equivalent paths. Where two fragments meet, a constant is per site, and is to be multiplied by both coverages. The adsorbate's atoms vibrate harmonically on a rigid slab, with imaginary modes and those under 50 cm⁻¹ raised to that, which understates the entropy of what is loosely bound.", "°C": [200, 300, 400], "forward": {"rev-vdW-DF2_zero_point_change_to_the_top_eV": -0.1, "rev-vdW-DF2_prefactor_over_the_top_at_300_°C_per_s": "1.0e+13", "log10_rate_constant_per_s": {"rev-vdW-DF2": [6.7, 7.9, 8.7], "r²SCAN+rVV10": [5.9, 7.2, 8.1], "optB88-vdW": [6.9, 8.0, 8.8], "RPBE": [6.3, 7.5, 8.4], "range": [1.0, 0.8, 0.7], "range_without_RPBE": [1.0, 0.8, 0.7]}}, "backward": {"rev-vdW-DF2_zero_point_change_to_the_top_eV": -0.04, "rev-vdW-DF2_prefactor_over_the_top_at_300_°C_per_s": "1.7e+13", "log10_rate_constant_per_s": {"rev-vdW-DF2": [-17.6, -12.1, -8.3], "r²SCAN+rVV10": [-20.2, -14.3, -10.2], "optB88-vdW": [-17.6, -12.2, -8.4], "RPBE": [-16.8, -11.5, -7.7], "range": [3.4, 2.8, 2.5], "range_without_RPBE": [2.6, 2.2, 1.9]}}, "from_the_gas": {"about": "Of an ideal gas that is trapped at every collision, and then either leaves or takes this step, on 15 sites a nm².", "collisions_per_site_and_s_at_10_Pa": [15000.0, 13000.0, 12000.0], "log10_chance_per_collision": {"rev-vdW-DF2": [0.0, 0.0, 0.0], "r²SCAN+rVV10": [0.0, 0.0, 0.0], "optB88-vdW": [0.0, 0.0, 0.0], "RPBE": [0.0, 0.0, 0.0], "range": [0.0, 0.0, 0.0], "range_without_RPBE": [0.0, 0.0, 0.0]}}}, "in_rev-vdW-DF2": {"apart": {"NHNH*": "N to 2 Ru (×2)", "NH*": "N to 3 Ru"}, "along_the_path": {"before": {"eV_against_the_top_on_the_structures_mesh": -0.57, "parting_N1–N3_Å": 1.38, "bonded": "N to 2 Ru (×2)"}, "top": {"eV_against_the_top_on_the_structures_mesh": 0.0, "parting_N1–N3_Å": 1.78, "bonded": "N to 2 Ru (×2)"}, "after": {"eV_against_the_top_on_the_structures_mesh": -2.7, "parting_N1–N3_Å": 2.91, "bonded": "N to 3 Ru (×2)"}}, "at_the_top": {"bonds_to_the_slab_Å": {"N1–Ru(s)": [2.01, 2.04], "N3–Ru(s)": [2.01, 2.04]}, "own_bonds_Å": {"N1–H2": 1.03, "N1–N3": 1.78, "N3–H4": 1.03}, "bader_charge_e": -0.82, "bader_charges_e": {"N1": -0.81, "H2": 0.4, "N3": -0.81, "H4": 0.4}, "work_function_eV": {"clean": 5.3, "with_it": 4.63}, "d_band_centre_of_the_bonded_atoms_when_clean_eV": -1.46, "largest_move_of_a_slab_atom_Å": 0.14, "wavenumbers_cm-1": "627i 174 357 401 499 529 558 611 864 875 3354 3358", "structure_Å": "N1 0.00 0.00 1.55; H2 -0.41 -0.13 2.48; N3 0.89 1.54 1.55; H4 0.80 1.96 2.48; Ru(s) 0.85 -1.04 0.05; Ru(s) -0.56 1.35 0.13; Ru(s) 2.22 1.33 0.06"}}, "notes": ["No barrier was sought between the gas and its adsorbed state."], "run_times": ["a search for a fragment's poses with the learned potential PET-MAD (68 atoms): 156 s on 16 vCPUs (AMD EPYC).", "a search for a step's saddles with the learned potential PET-MAD (68 atoms): 624 s on 16 vCPUs (AMD EPYC).", "rev-vdW-DF2 search for a saddle and its ends in our DFT code, with the learned potential PET-MAD choosing the steps (68 atoms): 515 s on 16 vCPUs (AMD EPYC).", "rev-vdW-DF2 relaxation of a slab in our DFT code (64 atoms): 29 s on 16 vCPUs (AMD EPYC).", "rev-vdW-DF2 single point on a slab in our DFT code, with a search for lower electronic states, 3 runs (64 to 68 atoms): 16 to 345 s each on 16 vCPUs (AMD EPYC).", "r²SCAN+rVV10 single point on a slab in our DFT code, with a search for lower electronic states, 2 runs (64 to 68 atoms): 127 to 130 s each on 16 vCPUs (AMD EPYC).", "optB88-vdW single point on a slab in our DFT code, with a search for lower electronic states, 2 runs (64 to 68 atoms): 32 to 53 s each on 16 vCPUs (AMD EPYC).", "RPBE single point on a slab in our DFT code, with a search for lower electronic states, 2 runs (64 to 68 atoms): 24 to 42 s each on 16 vCPUs (AMD EPYC).", "searches for saddles and their ends with a learned potential, and not DFT (68 atoms): 12 s on one shared H100.", "rev-vdW-DF2 force constants of an adsorbate by finite differences in our DFT code (68 atoms): 292 s on 16 vCPUs (AMD EPYC)."]}